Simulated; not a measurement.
{"formula": "Zn2Si2SbAs3", "space_group": "C2", "property": "surface energy and band edges", "of": {"face": "(1 1 -1)", "terminations": ["ZnSiSbAs, with ZnAs at 1.95 Å beneath it as cut", "SiAs, with ZnAs at 0.16 Å beneath it as cut"]}, "method": {"name": "r²SCAN on a slab, with HSE06 for the band edges that are marked so", "program": "dft", "known_error": "In our tests on ten faces, ionisation energies were on average 0.4 eV off in HSE06 and 0.8 in r²SCAN, and up to 1.1 and 1.7 too low (MgO), and seven faces' affinities 0.3 and 0.4 eV off on average, and up to 0.9 and 1.2; the surface energy is untested."}, "notes": ["The band edges are the crystal's own, and leave out the face's states in the gap, which either side may hold.", "The cut breaks 4.4 Si–As (2.37 to 2.39 Å), 2.2 Zn–As (2.48 Å) and 2.2 Zn–Sb (2.60 Å) bonds per nm², for the two new faces together.", "The slab's two sides differ, so its energy and stress are their means, and any pair of numbers is in the order of the terminations.", "The slab is bare and stoichiometric. A learned potential (PET-OMat) chose its cut and starting positions, from which r²SCAN relaxed it, with its middle held. A reconstruction may have been missed.", "The values leave out spin–orbit coupling."], "caution": "The crystal's structure or ground state is in some doubt; see the notes after the results.", "values": {"mean_surface_energy_J_per_m2": 0.7, "ionisation_energy_eV": [5.01, 5.06], "electron_affinity_eV": [3.98, 4.03], "ionisation_energy_hse06_eV": [5.2, 5.25], "electron_affinity_hse06_eV": [3.81, 3.86], "empty_surface_states_below_conduction_bottom_eV": 0.55, "mean_tensile_surface_stress_averaged_over_directions_N_per_m": 0.8, "outer_atoms_move_out_from_slab_middle_A": [{"As": 0.36, "Zn": -0.5, "Si": -0.52, "Sb": 0.21}, {"As": 0.3, "Si": -0.5}]}, "structure": {"cell": {"a": 12.498, "b": 5.71, "c": 5.738, "beta": 116.67}, "sites": [["Zn", "4c", 0.1306, 0, 0.8673], ["Si", "4c", 0.1291, 0.5255, 0.3906], ["Sb", "2a", 0, 0.2702, 0], ["As", "2b", 0, 0.755, 0.5], ["As", "4c", 0.2499, 0.2658, 0.7359]], "relaxed_in": "r²SCAN", "starting_structure": "a calculated one, made by putting other elements into a structure from the Materials Project or the Crystallography Open Database and relaxing it with the learned potential PET-OMat", "slab": {"atoms": 40, "thickness_A": 20.2, "surface_cell": {"a": 6.87, "b": 6.92, "gamma": 108.1}}}, "ground_state": {"method": "r²SCAN", "program": "dft", "energy_above_hull_meV_per_atom": 32, "magnetic_order": "none"}, "notes_on_the_results": {"notes": ["Another cut of this face gives 0.72 J/m², as the mean of its two sides.", "The remaining notes are on the crystal's structure and ground state.", "Without spin–orbit coupling, a narrow gap in r²SCAN of a compound of Sb, Te, Hg or Tl can be too wide as well as too narrow."]}, "run_times": {"this_property": ["The learned potential PET-OMat, first guess at the structure, which DFT may not use (8 atoms): 9 s on 4 vCPUs (AMD EPYC).", "The learned potential PET-OMat, screening and relaxations of candidate slabs, 3 runs (at most 128 atoms): from 49 s (1 face) to 2.7 min (15 faces) on 16 vCPUs (AMD EPYC), summing to 4.5 min.", "r²SCAN single point, 17 runs: from 15 s (40 atoms, 9 k-points, cell with vacuum) to 2.1 min (32 atoms, 100 k-points, cell with vacuum) on 16 vCPUs (AMD EPYC), summing to 14 min.", "r²SCAN single point, 6 runs: from 10 s (8 atoms, 54 k-points) to 44 s (48 atoms, 3 k-points, cell with vacuum) on 4 vCPUs (AMD EPYC), summing to 2.4 min.", "r²SCAN relaxation in a fixed cell, 2 runs (cell with vacuum): 3.6 min (24 atoms, 9 k-points, 5 steps) and 6.0 min (48 atoms, 6 k-points, 6 steps) on 4 vCPUs.", "r²SCAN single point, 4 runs: from 21 s (8 atoms, 225 k-points) to 95 s (48 atoms, 8 k-points, cell with vacuum) on 4 vCPUs, summing to 3.7 min.", "r²SCAN relaxation in a fixed cell, 6 runs (cell with vacuum): from 24 s (24 atoms, 9 k-points, 6 steps) to 85 s (64 atoms, 8 k-points, 8 steps) on 16 vCPUs (AMD EPYC), summing to 5.3 min.", "r²SCAN single point with band energies, 4 runs (cell with vacuum): from 79 s (40 atoms, 25 k-points, bands at 20 k-points) to 2.9 min (64 atoms, 15 k-points, bands at 22 k-points) on 16 vCPUs (AMD EPYC), summing to 7.3 min.", "r²SCAN single point with band energies, 2 runs (8 atoms, bands at 1 k-point): 8 s (48 k-points) and 12 s (75 k-points) on 4 vCPUs (AMD EPYC).", "HSE06 single point with band energies (8 atoms, 75 k-points, bands at 2 k-points): 70 s on 16 vCPUs (AMD EPYC).", "HSE06 single point, 4 runs (cell with vacuum): from 62 s (24 atoms, 9 k-points) to 2.7 min (48 atoms, 6 k-points) on 16 vCPUs (AMD EPYC), summing to 6.3 min.", "Together these used 11 vCPU-hours.", "These runs were for 5 cuts of its faces together."]}}